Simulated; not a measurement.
{"formula": "BaSb2F12", "space_group": "P-1", "property": "point defect", "of": {"defect": "Ba vacancy"}, "method": {"name": "r²SCAN+rVV10 supercell at one k-point, searched from several starting structures in PBEsol, corrected for its size, and set against HSE06's band edges", "program": "VASP 6.6.1, with our DFT code for the band edges and the permittivity, and pydefect 0.10.1 for the correction", "known_error": "This sort of defect wasn't checked systematically, but donors' levels deeper than 0.1 eV were 0.4 eV from measured ones on average, and anion vacancies' 0.6 eV; formation energies were 0.5 eV off for Schottky and Frenkel pairs, nearly all in halides, and a like calculation of neutral oxygen vacancies was 0.8 eV off."}, "notes": ["Charges from +2 to −2 were calculated, in a supercell of 60 atoms whose images lie 9.8 Å apart. There, at one mean-value k-point, away from Γ, VASP relaxed 38 defect structures with PBEsol, and then, with r²SCAN+rVV10, the best at each charge that the defect held. A relaxation stops, often at its first step in the second functional, once it is predicted to gain under 4 meV more in the first or 8 meV in the second, and that gain is counted. One that runs out of steps may have up to 50 meV left. The size correction (after Kumagai and Oba) uses a static permittivity of 5.1 to 6.2 by axis.", "The remaining notes are on the crystal's structure and ground state.", "The gap of a halide in r²SCAN+rVV10 is typically 25 to 35% too narrow, by our tests."], "caution": "Some of these results are doubtful; see the notes after them.", "structure": {"cell": {"a": 4.916, "b": 4.924, "c": 8.864, "alpha": 101.96, "beta": 91.98, "gamma": 96.94}, "sites": [["Ba", "1a", 0, 0, 0], ["Sb", "2i", 0.4023, 0.3105, 0.7181], ["F", "2i", 0.1253, 0.4637, 0.8501], ["F", "2i", 0.1724, 0.9657, 0.7027], ["F", "2i", 0.2405, 0.4017, 0.547], ["F", "2i", 0.3116, 0.8524, 0.3812], ["F", "2i", 0.3781, 0.336, 0.2176], ["F", "2i", 0.4593, 0.7797, 0.092]], "relaxed_in": "r²SCAN+rVV10", "starting_structure": "a calculated one from the Materials Project"}, "values": {"stable_charges": null, "transition_levels": null, "formation_energy_with_fermi_level_at_valence_band_top_eV": null, "formation_energy_with_fermi_level_in_mid_gap_eV": null}, "ground_state": {"method": "r²SCAN+rVV10", "program": "our DFT code", "energy_above_hull_meV_per_atom": 0, "magnetic_order": "none"}, "notes_on_the_results": {"notes": ["The band edges are HSE06's, by our DFT code, 7.4 eV apart. Aligned by the mean electrostatic potential, HSE06's valence-band top lies 1.13 eV below r²SCAN+rVV10's, and its conduction-band bottom 0.51 eV above r²SCAN+rVV10's, whose gap is 5.75 eV with the supercell's settings. These values leave out spin–orbit coupling, which hardly changes the ground state's gap. Unless it is said below, a deep level stays put while those edges move, so its depth changes by that edge's shift.", "The defect's levels aren't settled, since at a charge of 0 a run didn't finish or didn't settle.", "The study goes on without counting those runs of the defect, so none of the numbers below is settled. As the Fermi level rises through the gap, the defect's charge goes from 0 to −1, then −2. (0/−1) isn't settled: at a charge of 0, a state that holds its hole may be missing. (−1/−2) lies 3.37 eV above the valence-band top and 4.02 eV below the conduction-band bottom: its hole traps itself on a pair of F that were 2.64 Å apart. That comes from the closed shell's own orbital, counted from the band edge, which avoids the self-interaction that spreads such a carrier. This level moves with that edge, so HSE06's shift is no part of its depth. It isn't known whether the defect can turn positive.", "At a charge of −2, its 12 nearest F (at first 2.76 to 2.95 Å away) move about 0.05 Å outwards. At a charge of −1 the defect has the trapped hole. It is shared by two F, which close from 2.64 to 2.03 Å and hold 67% and 32% of its orbital. Another bond of 1.87 Å, between one F and one Sb, lengthens by 0.16 Å.", "Formation energy, not settled: −0.09 eV with the Fermi level in mid-gap (3.68 eV or less at the valence-band top and −7.47 eV at the conduction-band bottom), under the conditions of growth that favour the defect most, with a chemical potential, counted from the element at 0 K, of −12.62 eV for Ba, in equilibrium with F₂ gas at 1000 K and 1 bar and solid SbF₅ (structure by analogy). Under the conditions that favour it least, it costs 4.75 eV more. Where the energy is below zero, the defect would form until it had moved the Fermi level.", "At a charge of −1 the defect can capture an electron from the conduction-band bottom, which frees 4.02 eV. Its luminescence isn't settled, since its levels aren't, so these numbers are only for information. The atoms then move, by 5.7 amu^½ Å in mass-weighted distance, and give 2.43 eV to phonons, so the emission peaks at 1.58 eV. Of that relaxation, 0.43 eV is the correction for the cell's size, mostly for the ions' polarisation beyond it. The motion and its forces are only those within the cell. By the forces that set off that motion, the phonons' mean energy is 49 meV, and so the Huang–Rhys factor is 49. That makes the band 0.82 eV wide at half its height in the cold, and 0.95 eV at 300 K. The two states' parabolas cross 0.26 eV up, which is the classical barrier to capture without light. Any error in HSE06's gap passes into these energies.", "At a charge of +2 and 0 at least one starting structure didn't settle, or rearranged the whole cell, and is left out. At a charge of 0 or above, the vacancy's holes can bond the anions around it in many ways. So further starting structures brought those anions together, or moved one towards the empty site. The most promising new structures, if any, were also relaxed in r²SCAN+rVV10, and count where it finds them clearly lower. A still lower one isn't ruled out.", "These further numbers aren't settled. By r²SCAN+rVV10's own states, at 0 and −2, without the trapped one, (0/−2) lies 1.47 eV above the valence-band top.", "The remaining notes are on the crystal's structure and ground state.", "The crystal's relaxation began in space group P1 with 15 atoms in the primitive cell, and ended within 0.03 Å of the higher symmetry of space group P-1."]}, "run_times": {"this_property": ["Our DFT code, r²SCAN single point (15 atoms, 48 k-points): 14 s on 4 vCPUs (AMD EPYC).", "Our DFT code, r²SCAN single point (15 atoms, 192 k-points): 14 s on 16 vCPUs (AMD EPYC).", "Our DFT code, r²SCAN single point with band energies, 2 runs (15 atoms): 9 s (96 k-points, bands at 4 k-points) and 17 s (48 k-points, bands at 184 k-points) on 16 vCPUs (AMD EPYC).", "Our DFT code, r²SCAN single point with band energies (15 atoms, 48 k-points, bands at 37 k-points): 22 s on 4 vCPUs (AMD EPYC).", "Our DFT code, HSE06 single point with band energies (15 atoms, 24 k-points, bands at 3 k-points): 69 s on 16 vCPUs (AMD EPYC).", "Our DFT code, r²SCAN DFPT Γ-point phonons, permittivity and Born charges with their ground state (15 atoms, 48 k-points, further k-points of its own for the field's response): 32 s on 16 vCPUs (AMD EPYC).", "pydefect, finite-size charge corrections, 24 runs: 1 to 5 s each on 4 vCPUs, summing to 70 s.", "Its runs, timed or not, include those on the perfect crystal, and any on an element, but not those behind its hull of competing phases."]}}